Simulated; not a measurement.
{"formula": "Hf3Ge2", "space_group": "P4/mbm", "property": "relaxed structure and ground state", "method": {"name": "optB88-vdW", "program": "VASP 6.6.1", "in_general": "The crystal is relaxed with density functional theory in VASP, a plane-wave PAW code, using optB88-vdW, a nonlocal van der Waals functional, with spin. DFT starts from a learned potential's guess (PET-MAD or PET-OMat) where that lies near the starting structure, and from the starting structure too where the guess goes far. A few collinear magnetic orders are tried wherever a moment survives, and the relaxation keeps the starting symmetry unless such an order lowers it. All this is at 0 K, for perfectly ordered crystals, without zero-point energy, spin–orbit coupling or a Hubbard U. VASP gives the energies, forces and stresses, and our own optimiser moves the atoms and the cell, with the stress corrected for the finite cutoff."}, "values": {"volume_Å3_per_atom": 18.82, "density_g_per_cm3": 12.01, "formation_energy_eV_per_atom": -0.667, "band_gap_eV": 0.0, "magnetic_order": "none"}, "structure": {"cell": {"a": 7.139, "c": 3.694}, "sites": [["Hf", "2a", 0, 0, 0], ["Hf", "4h", 0.1698, 0.6698, 0.5], ["Ge", "4g", 0.3682, 0.8682, 0]], "relaxed_in": "optB88-vdW", "starting_structure": "a calculated one from the Materials Project", "before_relaxation": {"space_group": "P4/mbm", "cell": {"a": 7.1, "c": 3.701}, "sites": [["Hf", "2a", 0, 0, 0], ["Hf", "4h", 0.17, 0.67, 0.5], ["Ge", "4g", 0.3695, 0.8695, 0]]}}, "notes_on_the_results": {"notes": ["Relaxed Hf₃Ge₂: space group P4/mbm, 10 atoms in the primitive cell, 18.82 Å³ per atom, 12.01 g/cm³", "Neighbours: Hf1 has 4 Ge at 2.79 Å and 10 Hf (8 at 3.23 and 2 at 3.69 Å). Hf2 has 6 Ge (2 at 2.72 and 4 at 2.85 Å) and 5 Hf (4 at 3.23 and 1 at 3.43 Å). Ge has 1 Ge at 2.66 Å and 8 Hf (2 at 2.72, 2 at 2.79 and 4 at 2.85 Å).", "Formation energy: −0.667 eV per atom, from hcp Hf (space group P6_3/mmc) and Ge (space group Fd-3m).", "Magnetism: no moments. No lower state came from starting with parallel spins.", "Band gap (optB88-vdW): none, so it is a metal. The density of states at the Fermi level, averaged over about 0.1 eV, is 0.72 per eV per atom."]}, "run_times": {"this_calculation": ["VASP, optB88-vdW single point, 4 runs (10 atoms): from 59 s (24 k-points, spin-polarised, light settings) to 10 min (160 k-points, spin-polarised, light settings) on 16 vCPUs, summing to 18 min.", "The learned potential PET-OMat, finite-difference Hessian to precondition DFT's relaxation (10 atoms): 9 s on 4 vCPUs (AMD EPYC).", "VASP, optB88-vdW relaxation (10 atoms, 108 k-points, 4 steps): 3.4 min on 16 vCPUs (Intel Xeon).", "VASP, optB88-vdW single point with band energies (10 atoms, 224 k-points, bands at 74 k-points): 9.1 min on 16 vCPUs (AMD EPYC).", "Together these used 8.2 vCPU-hours."]}}